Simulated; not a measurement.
{"formula": "InZrF5", "space_group": "P2_1/c", "property": "band gap under pressure", "method": {"name": "r²SCAN, from cells of slightly less and more volume with the shape and atoms relaxed, at 0 K", "program": "dft", "known_error": "In our tests of r²SCAN on nine mostly stiff crystals without moments, the gap's dE/d ln V was on average 1.0 eV from the measured one and its dE/dP 7 meV per GPa, though a soft crystal's error per GPa can be many times that."}, "notes": ["The remaining notes are on the crystal's structure and ground state.", "The gap of a halide in r²SCAN is typically 25 to 35% too narrow, by our tests."], "caution": "Some of these results are doubtful; see the notes after them.", "structure": {"cell": {"a": 7.361, "b": 7.972, "c": 7.894, "beta": 113.61}, "sites": [["In", "4e", 0.0185, 0.0951, 0.3006], ["Zr", "4e", 0.4871, 0.663, 0.662], ["F", "4e", 0.195, 0.7104, 0.5963], ["F", "4e", 0.226, 0.2178, 0.6793], ["F", "4e", 0.324, 0.0086, 0.9395], ["F", "4e", 0.477, 0.7128, 0.929], ["F", "4e", 0.485, 0.5627, 0.2051]], "relaxed_in": "r²SCAN", "starting_structure": "a guess, made by putting other elements into another crystal's structure, and relaxing or resizing it with learned potentials"}, "values": {"gap_slope_with_pressure_meV_per_GPa": null, "gap_slope_with_log_volume_eV": null, "least_direct_gap_slope_with_log_volume_eV": null, "hydrostatic_bulk_modulus_GPa": 29.0}, "ground_state": {"method": "r²SCAN", "program": "dft", "energy_above_hull_meV_per_atom": 6, "band_gap_eV": 3.61, "magnetic_order": "none"}, "notes_on_the_results": {"notes": ["With 2% less and more volume (steps of 0.02 in ln V), and the shape and atoms relaxed, the pressure changes by +0.63 and −0.53 GPa, which is a bulk modulus of 29.0 GPa. Each 1% of volume changes a by 0.67%, b by 0.18% and c by 0.10%, and the angles too.", "The r²SCAN gap changes by +24 meV when squeezed and by −51 meV when stretched. Those make no single slope. The squeezed side alone gives a dE/d ln V of −1.22 eV and the stretched side −2.56, and neither counts as a result.", "The least direct gap changes by +26 meV when squeezed and by −44 meV when stretched. Those make no single slope. The squeezed side alone gives a dE/d ln V of −1.32 eV and the stretched side −2.22, and neither counts as a result.", "Its elastic constants didn't settle whether the structure is mechanically stable, and these results are for it with its symmetry kept."]}, "run_times": {"this_property": ["r²SCAN relaxation in a fixed cell, 9 runs (28 atoms, 90 k-points): from 16 s (1 step) to 55 s (6 steps) on 16 vCPUs (AMD EPYC), summing to 5.3 min.", "r²SCAN single point with band energies, 3 runs (28 atoms): from 13 s (3×3×3 k-mesh, bands at 41 k-points) to 14 s (24 k-points, bands at 40 k-points) on 16 vCPUs (AMD EPYC), summing to 40 s.", "Together these used 96 vCPU-minutes."]}}